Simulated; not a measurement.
{"film": "Rh", "face": "Rh(111)", "precursor": "Rh(acac)3", "co_reactants": ["O2", "NH3"], "abbreviations": {"Hacac": "acetylacetone (enol), C5H8O2", "acac": "acetylacetonate, C5H7O2"}, "about": "A calculated cycle of thermal atomic layer deposition (ALD), in growth on one face of the film itself, so it says nothing of nucleation on another material. Its values are calculated, and use a measurement only where they say so. The precursor and the process may never have been tried, and volatility wasn't calculated. * marks an adsorbed species, (g) a gas and (s) a solid. Formulas show which atoms are joined, and no multiple bonds.", "caveat": "In rev-vdW-DF2's tests of this slab with Cl, CO and an adatom, a finer k-mesh than the energies' moved an energy of adsorption by up to 0.01 eV (0.6%), a wider cell (where the site was the same) by 0.04 eV (2.1%), and more held layers by 0.06 eV (3.0%), where the percentages are of those energies' mean size. The clean slab has no moment in rev-vdW-DF2, but r²SCAN+rVV10 has a magnetic state that is 3 meV an atom lower, which isn't used.", "series": ["Thermal ALD on Rh(111) with O2 and then NH3, in which the metal's precursor changes", "Thermal ALD on Rh(111) from Rh(acac)3, in which the co-reactant changes", "Thermal ALD from Rh(acac)3 and O2 and then NH3, in which the film or its face changes"], "conditions": "Rh(acac)3 at 10 Pa for 2 s, then O2 at 100 Pa for 10 s, then NH3 at 100 Pa for 10 s, each followed by 5 s in vacuum.", "method": {"slab": "The slab was cut from the crystal at rev-vdW-DF2's lattice (a = 3.811 Å), and is 6.6 Å thick, with its lowest 50% of atoms held.", "dft": "Plane-wave PAW DFT in our DFT code. Each adsorbed fragment and each step was calculated alone on a slab about 11 to 14 Å wide. Learned potentials proposed poses and paths, and rev-vdW-DF2 gave the structures and the adsorbates' harmonic vibrations. r²SCAN+rVV10, optB88-vdW and RPBE are single points on those. optB88-vdW is close kin to rev-vdW-DF2, so their agreement shows little. RPBE has no dispersion, and can leave a molecule unbound on those structures, which acts as a false barrier to its landing, so its kinetics means little for bulky precursors. r²SCAN+rVV10 would make this slab a magnet, so for states with a moment it ran without spin, and rev-vdW-DF2's change with spin was added. ", "network": "The steps were listed by rule: the loss of each ligand, the scissions of small fragments, chosen transfers of H and of ligands, and the ways to volatile products. A step outside that list may be faster. A metal complex or silane that any of our cycles doses is taken only in the pose in which it lands, even where a step makes it on the face. Some have a form that is lower by 0.2 to about 2 eV, so such a step can be far too slow. A larger ligand breaks down only by the one or two routes that a rough search with the learned potential PET-MAD found easiest, and takes H in one order. That choice matters: for one Ru precursor, adding other cycles' carbon fragments cut the growth 7 to 600 times, and the precursor's own deposition thousands of times.", "rates": "Harmonic transition-state theory, on the adsorbates' own modes less a saddle's lowest, with those under 50 cm⁻¹ raised to that, and ideal gases with their full entropy. There's no tunnelling, and equivalent paths count once. Diffusion and a molecule's landing in its adsorbed state are assumed to have no barrier. An atom joins or leaves a solid, with no barrier, as a bare adatom. On a flat face a lone one usually lies well above the solid, so the last ligand may leave more easily at a real step or island. A metal atom can also do so with one of the face's O, as at a kink, and in a further run with one halogen. Either can give etching, which may or may not be real. Where DFT's layers of a compound film's own elements, or of Al or Zn, gather into islands, atoms also pass straight between those and the solids, which can speed etching as well as growth, though a step's values are a lone adatom's. Other atoms first have to leave theirs.", "simulation": "Our own mean-field rate equations, with 15 sites a nm² and nothing fitted to measurements, ran from the clean face for up to 100 cycles. Residues can go on building up for thousands, so even a growth that isn't marked as still changing may later fall, or stop. By-products never return, one with a metal, Si or B but no C or H leaves no faster than its vapour pressure in that functional allows (where it isn't also a reactant, and the calculated solids and 100 Pa of O2 can make it up; RPBE's is often many powers of ten above the others', and can give false etching), and the face keeps its structure. In a cycle, residues stay on top and block the face, and a solid that their chemical potentials favour is only noted. The precursor was also run by itself, on the steps that all its cycles on this face share, and once more with its metal's carbides, nitrides, oxides and phosphides free to grow and one atomic layer of the film within reach. Any carbon of its own can also become graphite, with no barrier, in a third such run, and in no other. In those three its own O, and its N except on a nitride, are crowded as its other fragments are. No other solid has a surface of its own, so the model can miss the growth of an oxide that ends a real window. The cycles ended sooner only where they repeated exactly, or were very slow to integrate. Any others are marked as still changing if their deposit varied by over 5% plus 0.005 atoms a nm² in the last 30, unless they swing. A swing's mean can depend on the time steps. Bare foreign adatoms that are under 1e-20 a site name no solid, unless the face also holds islands of them, or bare carbon chains.", "crowding": "A fragment's binding weakens as in DFT's layers of it, or of one with the same two or more atoms other than H, and steeply beyond the densest, which a small cell can make too sharp for a large ligand. Any other, and NH3, is raised by the layer's spreading pressure times its van der Waals footprint, and if it's volatile by at most its binding. Any attraction in DFT's layers is left out, unless single atoms gather into islands. A gas with a calculated vapour pressure counts as volatile above 1e-4 Pa, a sharp switch that can itself start or stop the growth. Only this cycle's own layers lend their curves, so another cycle on this face may crowd the same fragment differently. A molecule that may lie on top of the layer takes almost no room, so one that evaporates slowly can pile up past a layer. A metal complex's saddle is raised as its reactants are, and any other by the mean of its two sides. There are no hydrogen bonds between unlike species, so NH3 and H2O are hindered too much. In 5678 of our rev-vdW-DF2 calculations of a fragment or a saddle in a layer of another, made after this rule was chosen, the mean rise was 0.52 eV, and 0.80 eV by this rule, whose mean error was 0.50 eV (77% of the rises' mean size). 40% of those layers were of O, CO, Cl or F, and 75% on pure metals. A full layer can jam, since a step's products need their whole size in it, which can give a false lack of growth. Growth can be very sensitive to those sizes: making one residue 7% smaller cut one cycle's a hundredfold, and giving fragments that differ only in H their own sizes, in place of one, moved some onsets by over 200 K, in several functionals alike. The model also assumes that H crowds only H, that bare metal atoms crowd only each other, that a co-reactant's own O, N, halogen, Si, B, Al or Zn species crowd only each other (but for O beside a halide or oxide precursor), and that all the rest crowd each other. In DFT's layers those groups do crowd each other. The assumption stands in for a real layer's defects and for reactions on top of it, so the groups' amounts can add up to more than a real face holds. One further run has a single group. Where a layer was calculated in two cells, and its lone fragment binds more strongly in the wider one than in the narrower, that gain is left out, as is any smaller repulsion."}, "checks_against_measurements": ["This model missed our pass mark against published processes (70% of each outcome right, and temperatures within 50 K, better than guessing their median and 75% in order). So did an earlier version, whose cases guided its changes. It ran at its own doses, on flat faces, and is fitted to no case, but wasn't built blind to any. Growth counted, self-limited or not, at any temperature that the paper tried, unless one foreign solid stayed favoured. The figures are rev-vdW-DF2's. Its new cases are too few for a pass. Of 6 processes that grew the metal, it grew it in 3, but all of those are just old cases with one more dose. In 6 that grew an oxide or a nitride, it grew no metal, but nothing else either. For 7 precursors, its temperatures of decomposition were a mean 219 K from the published ones (42% of the absolute temperature; +162 K with its sign), or 120 K (23%; +40 K) if their carbon can become graphite, against 85 K for guessing their median. Many of the published ones are only upper bounds, and one is disputed. On the old cases, which are no test of the changes, it grew the metal in 19 of the 24 that did (RPBE in 4, and rev-vdW-DF2 in 2 if every adsorbate crowds every other), and wrongly in 3 of the 11 that didn't. It was off by 78 K (16%; +58 K) in 18 lowest reported temperatures of growth, against 47 K for guessing, and by 267 K (50%; +255 K) in 8 of decomposition, or 126 K (24%; +37 K) with graphite, against 86 K. Temperatures outside 50 to 650 °C count as those ends, and without graphite 9 of the 15 precursors didn't decompose below 650 °C. Most of the processes that grew the metal burn the ligands of Ru, Rh or Ir, and none confirms the model's growth from a chloride, or of a silicide or an aluminide.", "Against the tabulated enthalpies of 26 whole reactions of 12 precursors (halides, carbonyls and RuO₄), for each molecule of precursor, the mean absolute error was 1.57 eV (47% of the mean size) in rev-vdW-DF2, 1.59 (47%) in r²SCAN+rVV10, 1.94 (57%) in optB88-vdW and 1.76 (52%) in RPBE. Every one was too far uphill in every method, so the methods' spread doesn't show this error. VASP repeated three of them in all but RPBE, and was a further 0.05 to 0.36 eV uphill (2% to 13% of the error). In rev-vdW-DF2, 93 differences between them of over 0.3 eV (5.1 on average) were 15% off, and 95% had the right sign. So rev-vdW-DF2 missed our pass mark (0.5 eV and 15%). For 3 that burn two precursors' ligands, the mean absolute error was 5.53 eV (8.9% of the mean size) in rev-vdW-DF2, 4.46 (7.1%) in r²SCAN+rVV10, 5.67 (9.1%) in optB88-vdW and 4.88 (7.8%) in RPBE. So rev-vdW-DF2 missed our pass mark (the same).", "Against 15 barriers of small molecules on Ru, Rh, Ir and NiAl, derived from measurements (three are those of functionals that match molecular beams, one of them RPBE), the mean absolute error was 0.41 eV (46% of the mean size) in rev-vdW-DF2, 0.50 (55%) in r²SCAN+rVV10, 0.35 (39%) in optB88-vdW and 0.16 (18%) in RPBE. On average rev-vdW-DF2 put the 7 from the gas 0.56 eV (77%) too low, the 5 splittings on the surface 0.29 eV (31%) too low and the 3 recombinations 0.28 eV (22%) too high. In rev-vdW-DF2, 29 differences between them of over 0.2 eV (0.87 on average) were 58% off, and 86% had the right sign. So rev-vdW-DF2 missed our pass mark (0.2 eV and 25%, with differences under 50% off and 85% right in sign). RPBE met it. Trends between faces are barely tested. No measured case had a halogen, a precursor or a large ligand, or was on Mo or a silicide.", "Against 9 binding energies of H, O and small molecules on Ru, Rh and Ir, derived from measurements, the mean absolute error was 0.33 eV (29% of the mean size) in rev-vdW-DF2, 0.49 (43%) in r²SCAN+rVV10, 0.33 (29%) in optB88-vdW and 0.29 (25%) in RPBE. In rev-vdW-DF2, all of them were too strong. RPBE's error is mostly that of NH₃ and two alkanes, which it binds too weakly or not at all. In rev-vdW-DF2, 7 differences between them of over 0.2 eV (0.61 on average) were 25% off, and 100% had the right sign. So rev-vdW-DF2 missed our pass mark (0.2 eV and 25%, with differences under 50% off and 85% right in sign). Trends between faces are barely tested. No measured case had a halogen, a precursor or a large ligand, or was on Mo or a compound."], "this_network": {"fragments": 77, "steps": {"with a saddle": 146, "with an estimated top": 4, "left out for want of a value": 2}, "layers": 17, "left_out": ["Rh(acac)3* + O* → Rh(acac)2* + CH3C(O)2CHC(CH3)O*", "CH2* + O* → CH* + OH*"]}, "how_steps_are_given": "Each functional's list is the reaction energy and the barrier (electronic, in eV), and log10 of the rate constant per second at 200, 300 and 400 °C. All are for the bare face, and count from reactants that lie apart, so crowding changes them. A rate is the constant times each reactant's coverage, and a landing's is for one site at its dose's pressure. The bonds and the prefactor are rev-vdW-DF2's, and the prefactor goes with the electronic barrier at 300 °C. The lists of fastest steps rank only scissions, chosen transfers and desorption, and not additions or most other reverse steps, which may be faster.", "cycle": {"simulation": "rev-vdW-DF2's at 300 °C", "outcome": "self-limited growth", "its last cycle's balance for each Rh atom, to two figures, without traces but with side reactions, which an endless supply of gas can make huge": "Rh(acac)3(g) + 13 O2(g) → Rh(s) + 14 CO2(g) + 1.3 CO(g) + 6.5 H2(g) + 4 H2O(g)", "route": "One closed route along that cycle's net flows, for one unit of Rh. Others run beside it, so its net reaction needn't be the balance. On balance this route takes up no NH3.", "net": {"reaction": "Rh(acac)3(g) + 12 O2(g) → Rh(s) + 15 CO2(g) + 21/2 H2(g)", "electronic energy, and free energy at 200, 300 and 400 °C with each gas at 1 bar, in eV": {"rev-vdW-DF2": [-45.18, -54.2, -55.7, -57.24], "r²SCAN+rVV10": [-43.39, -52.41, -53.91, -55.45], "optB88-vdW": [-45.29, -54.31, -55.82, -57.35], "RPBE": [-46.03, -55.05, -56.55, -58.09]}, "agreement": "The functionals agree on the sign at 300 °C, where they differ by up to 2.64 eV, or 5% of its mean size.", "by_other_methods": {"about": "Enthalpy at 298 K, partly from measurement. The gases and the solid's free atoms are in each method, in Gaussians, with rev-vdW-DF2's vibrations. The atoms condense by their elements' measured enthalpies of sublimation (CRC Handbook, 2000), and a compound forms from its elements in rev-vdW-DF2. It has no spin–orbit coupling, whose lowering of a heavy atom would put deposition further downhill. No rate or simulation uses it. Against the tabulated enthalpies of 12 reductions of gaseous halides and oxides by H₂, the mean absolute error was 0.46 eV (20% of the mean size) in ωB97M-V, 0.55 (23%) in ωB97M(2) and 0.35 (15%) in CCSD(T). So ωB97M-V missed our pass mark (0.5 eV and 15%). On the 26 reactions by which the slabs' methods were checked, the mean absolute error was 0.72 eV (21% of the mean size) in ωB97M-V, 0.85 (25%) in ωB97M(2) and 0.32 (9.4%) in CCSD(T). On the 3 that burn ligands, the mean absolute error was 1.68 eV (2.7% of the mean size) in ωB97M-V, 1.68 (2.7%) in ωB97M(2) and 0.32 (2.1%) in CCSD(T) (on the 1 that gave a value). No scored case had Rh or Ir.", "enthalpy_at_25_°C_eV": {"ωB97M-V": -48.54, "ωB97M(2)": -48.84}}}, "doses": [{"dose": "Rh(acac)3", "sum": "Rh(acac)3(g) + 6 O* → Rh(s) + 6 CO2(g) + 21/2 H2(g) + 9 C*", "steps": [{"step": "Rh(acac)3(g) → Rh(acac)3*", "rev-vdW-DF2": [-2.44, 0.0, 3.6, 3.6, 3.5], "r²SCAN+rVV10": [-3.27, 0.0, 3.6, 3.6, 3.5], "optB88-vdW": [-2.52, 0.0, 3.6, 3.6, 3.5], "RPBE": [1.55, 1.55, -21.9, -19.1, -17.1]}, {"step": "Rh(acac)3* → Rh(CH3C(O)CHC(CH2)O)(acac)2* + H*", "rev-vdW-DF2": [-1.2, 0.39, 10.1, 10.6, 10.9], "r²SCAN+rVV10": [-1.55, 0.33, 10.7, 11.1, 11.4], "optB88-vdW": [-1.04, 0.5, 8.9, 9.6, 10.1], "RPBE": [0.23, 0.5, 8.9, 9.6, 10.1], "bonds_at_the_saddle": "C–H 1.39 Å", "log10_prefactor": 14.0}, {"step": "Rh(CH3C(O)CHC(CH2)O)(acac)2* → Rh(acac)2* + CH3C(O)CHC(CH2)O*", "rev-vdW-DF2": [-0.39, 0.96, 4.5, 6.2, 7.5], "r²SCAN+rVV10": [-0.4, 1.09, 3.1, 5.1, 6.5], "optB88-vdW": [-0.33, 0.92, 5.0, 6.6, 7.8], "RPBE": [-0.82, 0.56, 8.7, 9.8, 10.5], "bonds_at_the_saddle": "Rh–O 2.72 Å", "log10_prefactor": 14.7}, {"step": "Rh(acac)2* → Rh(CH3C(O)CHC(CH2)O)(acac)* + H*", "rev-vdW-DF2": [-0.42, 0.42, 10.5, 11.1, 11.5], "r²SCAN+rVV10": [-0.53, 0.39, 10.7, 11.3, 11.7], "optB88-vdW": [-0.36, 0.47, 9.9, 10.6, 11.1], "RPBE": [-0.28, 0.41, 10.6, 11.2, 11.6], "bonds_at_the_saddle": "C–H 1.41 Å", "log10_prefactor": 14.8}, {"step": "Rh(CH3C(O)CHC(CH2)O)(acac)* → Rh(acac)* + CH3C(O)CHC(CH2)O*", "note": "Its top is the highest of several saddles.", "rev-vdW-DF2": [0.93, 1.29, 0.2, 2.7, 4.3], "r²SCAN+rVV10": [1.1, 1.36, -0.5, 2.1, 3.8], "optB88-vdW": [0.89, 1.26, 0.6, 2.9, 4.6], "RPBE": [0.27, 1.07, 2.7, 4.7, 6.0], "bonds_at_the_saddle": "Rh–O 2.47 Å", "log10_prefactor": 14.0}, {"step": "Rh(acac)* → Rh(CH3C(O)CHC(CH2)O)* + H*", "rev-vdW-DF2": [-0.53, 0.35, 9.9, 10.3, 10.6], "r²SCAN+rVV10": [-0.7, 0.29, 10.5, 10.8, 11.0], "optB88-vdW": [-0.42, 0.46, 8.8, 9.4, 9.8], "RPBE": [-0.15, 0.61, 7.1, 8.0, 8.7], "bonds_at_the_saddle": "C–H 1.40 Å", "log10_prefactor": 13.4}, {"step": "Rh(CH3C(O)CHC(CH2)O)* → Rh* + CH3C(O)CHC(CH2)O*", "rev-vdW-DF2": [0.39, 0.71, 5.3, 6.6, 7.6], "r²SCAN+rVV10": [0.37, 0.68, 5.6, 6.9, 7.8], "optB88-vdW": [0.41, 0.71, 5.3, 6.6, 7.6], "RPBE": [0.4, 0.77, 4.7, 6.2, 7.2], "bonds_at_the_saddle": "Rh–O 2.38 Å", "log10_prefactor": 12.9}, {"step": "CH3C(O)CHC(CH2)O* → CH2C(O)CHC(CH2)O* + H*", "times": "3", "rev-vdW-DF2": [-0.4, 0.26, 10.7, 10.9, 11.1], "r²SCAN+rVV10": [-0.52, 0.2, 11.3, 11.4, 11.6], "optB88-vdW": [-0.29, 0.39, 9.3, 9.8, 10.2], "RPBE": [-0.12, 0.52, 7.9, 8.7, 9.2], "bonds_at_the_saddle": "C–H 1.44 Å", "log10_prefactor": 13.2}, {"step": "CH2C(O)CHC(CH2)O* → CH2C(O)CHC(CH)O* + H*", "times": "3", "rev-vdW-DF2": [0.54, 1.13, 3.2, 5.1, 6.4], "r²SCAN+rVV10": [0.63, 1.24, 2.0, 4.1, 5.5], "optB88-vdW": [0.62, 1.2, 2.4, 4.4, 5.8], "RPBE": [0.38, 0.99, 4.7, 6.3, 7.4], "bonds_at_the_saddle": "C–H 1.58 Å", "log10_prefactor": 15.0}, {"step": "CH2C(O)CHC(CH)O* → CH2C(O)CHCO* + CH*", "times": "3", "rev-vdW-DF2": [-0.68, 0.52, 7.8, 8.7, 9.4], "r²SCAN+rVV10": [-0.86, 0.52, 7.8, 8.7, 9.4], "optB88-vdW": [-0.59, 0.6, 7.0, 8.1, 8.8], "RPBE": [-0.45, 0.65, 6.4, 7.6, 8.4], "bonds_at_the_saddle": "C–C 1.82 Å", "log10_prefactor": 13.3}, {"step": "CH2C(O)CHCO* → CH2C(CH)O* + CO*", "times": "3", "rev-vdW-DF2": [-0.26, 0.82, 5.4, 6.9, 7.9], "r²SCAN+rVV10": [-0.28, 0.91, 4.4, 6.1, 7.3], "optB88-vdW": [-0.23, 0.81, 5.5, 7.0, 8.0], "RPBE": [-0.44, 0.6, 7.7, 8.8, 9.6], "bonds_at_the_saddle": "C–C 1.83 Å", "log10_prefactor": 14.1}, {"step": "CH2C(CH)O* → CH2C(C)O* + H*", "times": "3", "rev-vdW-DF2": [-0.1, 0.45, 10.3, 10.9, 11.4], "r²SCAN+rVV10": [-0.17, 0.56, 9.1, 10.0, 10.6], "optB88-vdW": [-0.02, 0.47, 10.1, 10.8, 11.3], "RPBE": [-0.04, 0.23, 12.6, 12.9, 13.1], "bonds_at_the_saddle": "C–H 1.55 Å", "log10_prefactor": 14.9}, {"step": "CH2C(C)O* → CH2CO* + C*", "times": "3", "rev-vdW-DF2": [-0.29, 0.55, 8.4, 9.3, 10.0], "r²SCAN+rVV10": [-0.39, 0.65, 7.3, 8.5, 9.3], "optB88-vdW": [-0.27, 0.54, 8.5, 9.4, 10.1], "RPBE": [-0.27, 0.39, 10.1, 10.8, 11.2], "bonds_at_the_saddle": "C–C 1.99 Å", "log10_prefactor": 14.2}, {"step": "CH2CO* → CHCO* + H*", "times": "3", "rev-vdW-DF2": [-0.17, 0.5, 9.6, 10.3, 10.8], "r²SCAN+rVV10": [-0.14, 0.56, 8.9, 9.7, 10.3], "optB88-vdW": [-0.12, 0.55, 9.0, 9.8, 10.4], "RPBE": [-0.26, 0.4, 10.6, 11.2, 11.6], "bonds_at_the_saddle": "C–H 1.54 Å", "log10_prefactor": 14.7}, {"step": "CHCO* → CO* + CH*", "times": "3", "rev-vdW-DF2": [-1.19, 0.24, 11.0, 11.4, 11.7], "r²SCAN+rVV10": [-1.33, 0.2, 11.4, 11.8, 12.0], "optB88-vdW": [-1.13, 0.32, 10.1, 10.7, 11.0], "RPBE": [-1.11, 0.31, 10.2, 10.8, 11.1], "bonds_at_the_saddle": "C–C 1.59 Å", "log10_prefactor": 13.5}, {"step": "CO* + O* → CO2*", "times": "6", "rev-vdW-DF2": [0.95, 1.43, -2.1, 0.6, 2.5], "r²SCAN+rVV10": [1.12, 1.54, -3.2, -0.3, 1.7], "optB88-vdW": [0.86, 1.39, -1.6, 1.0, 2.9], "RPBE": [0.38, 1.36, -1.2, 1.3, 3.1], "bonds_at_the_saddle": "O–C 1.78 Å", "log10_prefactor": 13.2}, {"step": "CO2* → CO2(g)", "times": "6", "rev-vdW-DF2": [0.17, 0.17, 12.3, 12.4, 12.5], "r²SCAN+rVV10": [0.27, 0.27, 11.3, 11.6, 11.8], "optB88-vdW": [0.23, 0.23, 11.7, 11.9, 12.1], "RPBE": [-0.11, 0.0, 13.0, 13.1, 13.1], "log10_prefactor": 14.0}, {"step": "CH* → C* + H*", "times": "6", "rev-vdW-DF2": [0.28, 1.03, 3.5, 5.2, 6.4], "r²SCAN+rVV10": [0.17, 0.98, 3.9, 5.6, 6.8], "optB88-vdW": [0.35, 1.09, 2.8, 4.6, 5.9], "RPBE": [0.37, 1.1, 2.7, 4.5, 5.9], "bonds_at_the_saddle": "C–H 1.61 Å", "log10_prefactor": 14.2}, {"step": "2 H* → H2*, with no saddle by assumption", "times": "21/2", "note": "Many starts of H2* fell apart as they relaxed on the learned potential PET-MAD, so the simulation lets it split and rejoin with no saddle, beside any path that has one. DFT didn't test that.", "reaction_energy_eV": {"rev-vdW-DF2": 0.57, "r²SCAN+rVV10": 0.62, "optB88-vdW": 0.53, "RPBE": 0.53}}, {"step": "H2* → H2(g)", "times": "21/2", "rev-vdW-DF2": [0.47, 0.47, 9.4, 10.2, 10.7], "r²SCAN+rVV10": [0.65, 0.65, 7.4, 8.6, 9.3], "optB88-vdW": [0.39, 0.39, 10.3, 10.9, 11.3], "RPBE": [0.22, 0.22, 12.0, 12.3, 12.6], "log10_prefactor": 14.3}, {"step": "Rh* → Rh(s)", "reaction_energy_eV": {"rev-vdW-DF2": -1.55, "r²SCAN+rVV10": -1.62, "optB88-vdW": -1.47, "RPBE": -1.36}}]}, {"dose": "O2", "sum": "12 O2(g) + 9 C* → 9 CO2(g) + 6 O*", "steps": [{"step": "O2(g) → O2*", "times": "12", "rev-vdW-DF2": [-1.7, 0.0, 5.2, 5.1, 5.1], "r²SCAN+rVV10": [-1.71, 0.0, 5.2, 5.1, 5.1], "optB88-vdW": [-1.73, 0.0, 5.2, 5.1, 5.1], "RPBE": [-0.92, 0.0, 5.2, 5.1, 5.1]}, {"step": "O2* → 2 O*", "times": "12", "rev-vdW-DF2": [-2.72, 0.09, 12.3, 12.4, 12.5], "r²SCAN+rVV10": [-2.93, 0.15, 11.6, 11.9, 12.0], "optB88-vdW": [-2.72, 0.08, 12.4, 12.5, 12.6], "RPBE": [-2.58, 0.11, 12.0, 12.2, 12.3], "bonds_at_the_saddle": "O–O 1.65 Å", "log10_prefactor": 13.2}, {"step": "C* + O* → CO*", "times": "9", "rev-vdW-DF2": [-0.96, 1.84, -6.1, -2.7, -0.3], "r²SCAN+rVV10": [-0.79, 2.03, -8.2, -4.4, -1.8], "optB88-vdW": [-1.0, 1.84, -6.1, -2.7, -0.3], "RPBE": [-1.24, 1.8, -5.7, -2.4, 0.0], "bonds_at_the_saddle": "C–O 1.86 Å", "log10_prefactor": 13.5}, {"step": "CO* + O* → CO2*", "times": "9", "values": "as above"}, {"step": "CO2* → CO2(g)", "times": "9", "values": "as above"}]}]}, "competing_reactions": {"fastest_steps_of_each_reactant_and_ligand": {"Rh(acac)3*": [{"step": "Rh(acac)3* → Rh(CH3C(O)CHC(CH2)O)(acac)2* + H*", "values": "as above"}, {"step": "Rh(acac)3* → Rh(acac)2* + acac*", "note": "Its top isn't a converged saddle, but is held where a learned potential's was.", "rev-vdW-DF2": [-1.3, 0.82, 5.0, 6.5, 7.5], "r²SCAN+rVV10": [-1.54, 0.94, 3.7, 5.4, 6.6], "optB88-vdW": [-1.12, 0.77, 5.5, 6.9, 7.9], "RPBE": [-0.33, 0.83, 4.8, 6.4, 7.4], "log10_prefactor": 13.7}, {"step": "Rh(acac)3* + O* → Rh(CH3C(O)CHC(CH2)O)(acac)2* + OH*", "rev-vdW-DF2": [-0.91, 1.03, 3.2, 4.9, 6.2], "r²SCAN+rVV10": [-1.26, 1.04, 3.1, 4.8, 6.1], "optB88-vdW": [-0.79, 1.04, 3.2, 4.9, 6.1], "RPBE": [0.53, 0.99, 3.7, 5.3, 6.5], "bonds_at_the_saddle": "C–H 1.39 Å, H–O 1.19 Å", "log10_prefactor": 14.0}, {"step": "Rh(acac)3* → Rh(acac)3(g)", "rev-vdW-DF2": [2.44, 2.44, -4.0, 0.6, 3.9], "r²SCAN+rVV10": [3.27, 3.27, -12.9, -6.7, -2.4], "optB88-vdW": [2.52, 2.52, -4.8, 0.0, 3.3], "RPBE": [-1.55, 0.0, 13.0, 13.1, 13.1], "log10_prefactor": 22.1}], "O2*": [{"step": "O2* → 2 O*", "values": "as above"}, {"step": "O2* → O2(g)", "rev-vdW-DF2": [1.7, 1.7, -1.0, 2.1, 4.2], "r²SCAN+rVV10": [1.71, 1.71, -1.1, 2.0, 4.1], "optB88-vdW": [1.73, 1.73, -1.3, 1.8, 3.9], "RPBE": [0.92, 0.92, 7.3, 8.9, 10.0], "log10_prefactor": 17.0}], "NH3*": [{"step": "NH3* → NH3(g)", "rev-vdW-DF2": [1.14, 1.14, 4.3, 6.2, 7.5], "r²SCAN+rVV10": [1.26, 1.26, 3.0, 5.1, 6.5], "optB88-vdW": [1.13, 1.13, 4.4, 6.2, 7.5], "RPBE": [0.59, 0.59, 10.1, 11.0, 11.6], "log10_prefactor": 16.2}, {"step": "acac* + NH3* → Hacac* + NH2*", "rev-vdW-DF2": [0.24, 0.91, 2.9, 4.5, 5.6], "r²SCAN+rVV10": [0.23, 0.92, 2.8, 4.3, 5.5], "optB88-vdW": [0.29, 0.9, 3.0, 4.6, 5.7], "RPBE": [0.36, 0.97, 2.2, 3.9, 5.1], "bonds_at_the_saddle": "N–H 1.76 Å, O–H 1.02 Å", "log10_prefactor": 12.5}, {"step": "NH3* + O* → NH2* + OH*", "rev-vdW-DF2": [0.42, 1.04, 2.2, 4.0, 5.2], "r²SCAN+rVV10": [0.34, 1.04, 2.1, 3.9, 5.2], "optB88-vdW": [0.44, 1.03, 2.2, 4.0, 5.3], "RPBE": [0.59, 1.06, 1.9, 3.7, 5.0], "bonds_at_the_saddle": "N–H 2.11 Å, H–O 0.99 Å", "log10_prefactor": 13.1}, {"step": "NH3* → NH2* + H*", "rev-vdW-DF2": [0.13, 1.37, -0.7, 1.6, 3.2], "r²SCAN+rVV10": [0.05, 1.38, -0.8, 1.5, 3.1], "optB88-vdW": [0.19, 1.42, -1.3, 1.1, 2.7], "RPBE": [0.29, 1.52, -2.3, 0.2, 2.0], "bonds_at_the_saddle": "N–H 1.43 Å", "log10_prefactor": 13.6}], "acac*": [{"step": "acac* → CH3C(O)CHC(CH2)O* + H*", "rev-vdW-DF2": [-0.29, 0.39, 10.5, 11.1, 11.4], "r²SCAN+rVV10": [-0.41, 0.32, 11.2, 11.6, 11.9], "optB88-vdW": [-0.25, 0.46, 9.8, 10.4, 10.9], "RPBE": [-0.26, 0.43, 10.1, 10.7, 11.2], "bonds_at_the_saddle": "C–H 1.42 Å", "log10_prefactor": 14.5}, {"step": "acac* + O* → CH3C(O)CHC(CH2)O* + OH*", "rev-vdW-DF2": [0.0, 1.11, 3.2, 5.0, 6.3], "r²SCAN+rVV10": [-0.12, 1.1, 3.3, 5.1, 6.4], "optB88-vdW": [0.01, 1.17, 2.5, 4.4, 5.8], "RPBE": [0.04, 1.17, 2.6, 4.5, 5.9], "bonds_at_the_saddle": "C–H 1.43 Å, H–O 1.35 Å", "log10_prefactor": 14.8}, {"step": "acac* + NH3* → Hacac* + NH2*", "values": "as above"}]}, "the_precursor_alone": {"about": "One dose and purge of the precursor on the clean face at 400 °C, in rev-vdW-DF2's simulation.", "gases_given_off_less_taken_up_per_nm2": {"H2(g)": 6.1, "CO(g)": 3.5, "Rh(acac)3(g)": -0.58}, "left_on_each_nm2": {"C*": 4.0, "C2*": 0.59}, "one_of_its_routes": "Rh(acac)3(g) → Rh(s) + 6 CO(g) + 21/2 H2(g) + 9 C*", "steps": [{"step": "Rh(acac)3(g) → Rh(acac)3*", "values": "as above"}, {"step": "Rh(acac)3* → Rh(CH3C(O)CHC(CH2)O)(acac)2* + H*", "values": "as above"}, {"step": "Rh(CH3C(O)CHC(CH2)O)(acac)2* → Rh(acac)2* + CH3C(O)CHC(CH2)O*", "values": "as above"}, {"step": "Rh(acac)2* → Rh(CH3C(O)CHC(CH2)O)(acac)* + H*", "values": "as above"}, {"step": "Rh(CH3C(O)CHC(CH2)O)(acac)* → Rh(acac)* + CH3C(O)CHC(CH2)O*", "values": "as above"}, {"step": "Rh(acac)* → Rh(CH3C(O)CHC(CH2)O)* + H*", "values": "as above"}, {"step": "Rh(CH3C(O)CHC(CH2)O)* → Rh* + CH3C(O)CHC(CH2)O*", "values": "as above"}, {"step": "CH3C(O)CHC(CH2)O* → CH2C(O)CHC(CH2)O* + H*", "times": "3", "values": "as above"}, {"step": "CH2C(O)CHC(CH2)O* → CH2C(O)CHC(CH)O* + H*", "times": "3", "values": "as above"}, {"step": "CH2C(O)CHC(CH)O* → CH2C(O)CHCO* + CH*", "times": "3", "values": "as above"}, {"step": "CH2C(O)CHCO* → CH2C(CH)O* + CO*", "times": "3", "values": "as above"}, {"step": "CH2C(CH)O* → CH2C(C)O* + H*", "times": "3", "values": "as above"}, {"step": "CH2C(C)O* → CH2CO* + C*", "times": "3", "values": "as above"}, {"step": "CH2CO* → CHCO* + H*", "times": "3", "values": "as above"}, {"step": "CHCO* → CO* + CH*", "times": "3", "values": "as above"}, {"step": "CO* → CO(g)", "times": "6", "rev-vdW-DF2": [2.1, 2.1, -5.7, -1.9, 0.7], "r²SCAN+rVV10": [2.3, 2.3, -7.8, -3.7, -0.8], "optB88-vdW": [2.0, 2.0, -4.6, -1.0, 1.5], "RPBE": [1.58, 1.58, -0.2, 2.7, 4.6], "log10_prefactor": 16.6}, {"step": "CH* → C* + H*", "times": "6", "values": "as above"}, {"step": "2 H* → H2*, with no saddle by assumption", "times": "21/2", "values": "as above"}, {"step": "H2* → H2(g)", "times": "21/2", "values": "as above"}, {"step": "Rh* → Rh(s)", "values": "as above"}]}, "by_thermodynamics": {"about": "Each reactant's most favourable overall reaction by itself or with the film, whatever its rate, among the calculated solids and this network's gases, by rev-vdW-DF2's free energy at 300 °C.", "Rh(acac)3": {"reaction": "Rh(acac)3(g) → Rh(s) + 27/4 C(s) + 3 CO2(g) + 21/4 CH4(g)", "electronic energy, and free energy at 200, 300 and 400 °C with each gas at 1 bar, in eV": {"rev-vdW-DF2": [-4.12, -9.22, -10.18, -11.11], "r²SCAN+rVV10": [-3.84, -8.94, -9.89, -10.83], "optB88-vdW": [-4.01, -9.11, -10.07, -11.0], "RPBE": [-4.95, -10.05, -11.01, -11.94]}, "agreement": "The functionals agree on the sign at 300 °C, where they differ by up to 1.12 eV, or 11% of its mean size."}, "O2": {"reaction": "Rh(s) + O2(g) → RhO2(s)", "electronic energy, and free energy at 200, 300 and 400 °C with each gas at 1 bar, in eV": {"rev-vdW-DF2": [-2.83, -1.84, -1.65, -1.45], "r²SCAN+rVV10": [-3.03, -2.04, -1.85, -1.66], "optB88-vdW": [-3.05, -2.07, -1.87, -1.68], "RPBE": [-1.83, -0.85, -0.65, -0.46]}, "agreement": "The functionals agree on the sign at 300 °C, where they differ by up to 1.22 eV, or 81% of its mean size."}, "NH3": {"reaction": "NH3(g) → 3/2 H2(g) + 1/2 N2(g)", "electronic energy, and free energy at 200, 300 and 400 °C with each gas at 1 bar, in eV": {"rev-vdW-DF2": [0.84, -0.01, -0.12, -0.24], "r²SCAN+rVV10": [0.99, 0.14, 0.03, -0.09], "optB88-vdW": [0.77, -0.08, -0.19, -0.31], "RPBE": [0.8, -0.05, -0.16, -0.28]}, "agreement": "The functionals disagree on the sign at 300 °C, where they differ by up to 0.22 eV, or 176% of its mean size."}}, "decomposition_in_the_gas": {"method": "Single points in Gaussian bases in our DFT code, on PBE0-D3(BJ) structures, for the single steps that a search with the learned potential OrbMol-v2 found likeliest. Saddles have transition-state theory's rates, and bonds that break without one a ceiling, from rejoining at every collision. The rates are for 10 Pa of the vapour in 100 Pa of N2, and are forward ones alone, so less is lost where the products rejoin. Surfaces, chains and routes of several steps aren't counted, and can be far faster. Against 5 measured rates of silanes' and aluminium alkyls' eliminations at high pressure, the rates were off by a mean factor of 18.1 in ωB97M-V, 19.8 in PBE0-D3(BJ) and 86.0 in r²SCAN-D4. As free-energy barriers, in ωB97M-V, 8 differences between them of over 0.2 eV (0.68 on average) were 29% off, and 100% had the right sign. So ωB97M-V missed our pass mark (tenfold, with differences under 50% off and 85% right in sign). No transition metal's rate was checked, nor the slowing at low pressure. These rates aren't in the simulation.", "Rh(acac)3": {"fastest_at_400_°C": "Rh(acac)3 → Rh(acac)2 + acac", "log10 of a ceiling on the calculated channels' forward rate per second at 200, 300 and 400 °C": {"ωB97M-V": [-8.3, -3.0, 0.8], "PBE0-D3(BJ)": [-8.3, -2.9, 0.8], "r²SCAN-D4": [-11.1, -5.8, -1.7], "ωB97M(2)": [-11.8, -5.9, -1.7]}}, "O2": {"fastest_at_400_°C": "O2 → 2 O", "log10 of a ceiling on the calculated channels' forward rate per second at 200, 300 and 400 °C": {"ωB97M-V": [-48.3, -38.7, -32.0], "PBE0-D3(BJ)": [-49.1, -39.4, -32.5], "r²SCAN-D4": [-51.4, -41.2, -34.1], "ωB97M(2)": [-47.9, -38.4, -31.7], "CCSD(T)": [-45.8, -36.6, -30.2]}}, "NH3": {"fastest_at_400_°C": "NH3 → NH2 + H", "log10 of a ceiling on the calculated channels' forward rate per second at 200, 300 and 400 °C": {"ωB97M-V": [-38.2, -29.6, -23.6], "PBE0-D3(BJ)": [-36.8, -28.6, -22.7], "r²SCAN-D4": [-36.3, -28.1, -22.3], "ωB97M(2)": [-38.4, -29.8, -23.8], "CCSD(T)": [-37.9, -29.4, -23.5]}}}}, "simulated_growth": {"about": "Simulated every 25 °C. Growth is the metal's atoms a nm² in the last cycle, and counts from 0.15. It's unlimited, as in chemical vapour deposition, if it's over 30 or if a dose of the precursor by itself still deposits over a quarter as much after 200 to 1,900 s of it, on the shared steps, which lack any traps or routes that this cycle's add. That deposit may then still be changing, by tenfold or more. What one reactant deposits otherwise is named at about that share, and etching is a net loss of the metal. Such rates assume an endless supply of gas. Self-limited growth needn't be saturated, since the cycle may clear the residues that stop a reactant by itself. A window is where growth is self-limited, the metal's share of the deposit is within 9 at.% of the film's, the precursor doesn't go on depositing with its residues, and no foreign solid is named. One is named only if it's favoured at the end of every dose (in unlimited growth, of the precursor's), among the elements and the incomplete set of compounds, nearly all binary, that were calculated. The face also has to hold over one atom a nm² of each of its foreign elements, even if only in whole ligands, so a solid may be favoured within a window too. Of several, the one that gains most for each of its atoms is named, though another may be more stable. All four functionals put every checked deposition from a halide, a carbonyl or RuO4 too far uphill, by about half of its enthalpy's mean size, so a lack of growth, or etching, may be false even where they agree.", "doubt": "The precursor's carbon has no sink in the model's main runs, so any that stays shuts the face, and limits the growth by assumption. A lack of deposition by the precursor alone, or a window's upper end, is therefore no sign that it's stable. In the other limit, if its carbon can also become graphite with no barrier, which may be too easy, the precursor alone first goes on depositing at 225 °C in rev-vdW-DF2. Only bare C atoms and chains become graphite, so any other fragments can jam the face, and delay that by over 100 K. RhO2 leaves as fast as its vapour pressure in the model allows at 350 to 400 °C in RPBE. That rate is an upper bound, and the pressure can be several powers of ten off, so any etching, onset or end of growth there is unsure. Up to 400 °C the film is etched as RhO2 in only some functionals (375 to 400 °C in RPBE), so that may be their error. At 375 °C that gas's vapour pressure is about 1e-17 Pa in rev-vdW-DF2, 1e-23 Pa in r²SCAN+rVV10, 1e-18 Pa in optB88-vdW and 1e-5 Pa in RPBE.", "rev-vdW-DF2": {"outcomes": {"50 to 75 °C": "no growth of Rh, with solid C favoured", "100 to 125 °C": "no growth of Rh, with solid RhO2 favoured", "150 °C": "self-limited growth, with solid C favoured", "175 to 650 °C": "self-limited growth"}, "°C": [100, 150, 200, 250, 300, 350, 400], "Rh in a cycle": [0, 0.56, 0.9, 0.91, 0.89, 0.78, 0.88], "Rh from the precursor alone, with no sink for its carbon": [0, 0, 0, 0, 0, 0, 0], "Rh from the precursor alone, if its residues can form solids, and its carbon graphite, with no barrier": [0, 0, 0.063, 1.3, 15, 120, 770], "C left in broken ligands by its first dose": [8.2, 8.8, 8.0, 7.2, 6.6, 5.9, 5.2], "at_125_°C_where_the_cycles_give_no_growth": {"left_on_each_nm2": {"O*": 14, "RhO(acac)*": 2.0}}}, "r²SCAN+rVV10": {"outcomes": {"50 to 150 °C": "no growth of Rh, with solid C favoured", "175 °C": "self-limited growth, with solid C favoured", "200 to 650 °C": "self-limited growth"}, "°C": [100, 150, 200, 250, 300, 350, 400], "Rh in a cycle": [0, 0, 0.8, 0.94, 0.95, 0.97, 1.1], "Rh from the precursor alone, with no sink for its carbon": [0, 0.0091, 0, 0, 0, 0, 0], "Rh from the precursor alone, if its residues can form solids, and its carbon graphite, with no barrier": [0, 0.02, 0.038, 0.66, 7.9, 73, 460], "C left in broken ligands by its first dose": [8.3, 8.5, 11, 7.8, 7.9, 7.7, 7.3], "at_150_°C_where_the_cycles_give_no_growth": {"left_on_each_nm2": {"O*": 14, "RhO(acac)*": 2.0}, "most_limiting_step": "The face is still slowly filling with C and O, of which the doses remove less than they bring."}}, "optB88-vdW": {"outcomes": {"50 to 100 °C": "no growth of Rh, with solid C favoured", "125 °C": "no growth of Rh, with solid RhO2 favoured", "150 °C": "self-limited growth, with solid C favoured", "175 to 650 °C": "self-limited growth"}, "°C": [100, 150, 200, 250, 300, 350, 400], "Rh in a cycle": [0, 0.73, 0.97, 0.95, 0.93, 0.86, 0.91], "Rh from the precursor alone, with no sink for its carbon": [0.005, 0, 0, 0, 0, 0, 0], "Rh from the precursor alone, if its residues can form solids, and its carbon graphite, with no barrier": [0.0052, 0.014, 0.28, 5.0, 55, 430, 2500], "C left in broken ligands by its first dose": [8.8, 9.8, 8.0, 7.5, 7.0, 6.2, 5.3], "at_125_°C_where_the_cycles_give_no_growth": {"left_on_each_nm2": {"O*": 14, "RhO(acac)*": 2.0}}}, "RPBE": {"outcomes": {"50 to 300 °C": "no growth of Rh, with solid RhO2 favoured", "325 to 350 °C": "no growth of Rh", "375 to 650 °C": "etching"}, "°C": [100, 150, 200, 250, 300, 350, 400], "Rh in a cycle": [0, 0, 0, 0, 0, -0.074, -1.5], "Rh from the precursor alone, with no sink for its carbon": [0, 0, 0, 0, 0, 0, 0], "Rh from the precursor alone, if its residues can form solids, and its carbon graphite, with no barrier": [0, 0, 0, 0, 0, 0, 0], "C left in broken ligands by its first dose": [0, 0, 0, 0, 0, 0, 0], "at_350_°C_where_the_cycles_give_no_growth": {"left_on_each_nm2": {"O*": 8.0}}}, "rev-vdW-DF2, if every adsorbate crowds every other": {"50 to 125 °C": "no growth of Rh, with solid C favoured", "150 to 175 °C": "no growth of Rh, with solid RhO2 favoured", "200 °C": "no growth of Rh, with solid C favoured", "225 to 375 °C": "no growth of Rh, with solid RhO2 favoured", "400 to 650 °C": "self-limited growth"}}, "one_simulated_cycle": {"about": "Cycle 3 of rev-vdW-DF2's simulation at 300 °C, on each nm². Only the largest amounts are given.", "doses": [{"dose": "Rh(acac)3", "gases_given_off_less_taken_up": {"CO2(g)": 6.6, "H2(g)": 5.8, "H2O(g)": 3.0, "CO(g)": 1.1, "Rh(acac)3(g)": -0.89}, "left_after_its_purge": {"C*": 3.4, "O*": 1.5, "CH*": 1.0, "C2*": 0.35, "CHC*": 0.24}}, {"dose": "O2", "gases_given_off_less_taken_up": {"O2(g)": -12, "CO2(g)": 5.7, "H2O(g)": 0.58, "H2(g)": 0.054}, "left_after_its_purge": {"O*": 14}}, {"dose": "NH3", "gases_given_off_less_taken_up": {"O2(g)": 0.11}, "left_after_its_purge": {"O*": 13}}]}, "simulated_window_up_to_400_°C": {"rev-vdW-DF2": "175 to 400 °C", "r²SCAN+rVV10": "200 to 400 °C", "optB88-vdW": "175 to 400 °C", "RPBE": "none", "agreement": "The functionals disagree on whether there is one.", "rev-vdW-DF2, if every adsorbate crowds every other": "400 °C", "rev-vdW-DF2, if the steps whose tops weren't found have no barrier": "175 to 400 °C", "what the precursor's own deposition leaves of each window if its carbon can also become graphite with no barrier": {"rev-vdW-DF2": "175 to 200 °C", "r²SCAN+rVV10": "200 to 225 °C", "optB88-vdW": "175 °C"}, "caveat": "Within rev-vdW-DF2's window, a long dose of the precursor by itself favours solid C. It might go on decomposing on that solid, which the model can't show, so a real window may end far lower.", "solids_within_a_cycle": "At 300 °C rev-vdW-DF2 favours solid C after Rh(acac)3, by 0.93 eV an atom; and RhO2 after O2, by 0.40 eV an atom; and RhO2 after NH3, by 0.39 eV an atom. The model keeps such atoms on top, for another dose to remove, so a real film may be less pure, or that solid.", "self-limited growth, without the window's other conditions": {"rev-vdW-DF2": "150 to 400 °C", "r²SCAN+rVV10": "175 to 400 °C", "optB88-vdW": "150 to 400 °C", "RPBE": "none"}}}